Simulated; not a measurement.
{"formula": "RbLiMoO4", "space_group": "Cc", "property": "lattice thermal conductivity", "of": {"temperature_K": 300}, "method": {"name": "the phonons' Boltzmann equation with three-phonon, four-phonon and isotope scattering, and wave-like tunnelling between branches, on forces from r²SCAN", "program": "The DFT code, phono3py 4.13 and FourPhonon 1.3, with our own scripts for the force constants", "known_error": "In our tests near 300 K, some in PBEsol, crystals that were too anharmonic for this method or had imaginary modes came out at 0.3 to 4 times the measured value."}, "notes": ["The crystal is taken as perfectly ordered, and any mixing of its elements on one kind of site, as in a solid solution, would usually lower the conductivity, and greatly if their masses differ widely.", "An element's sites are numbered in the order in which the structure lists them.", "Wavevectors q are in the reciprocal axes of the conventional cell.", "The remaining notes are on the crystal's structure and ground state.", "In a wide-gap oxide of Ti, V, Nb, Ta, Mo or W, the gap in r²SCAN is typically 0 to 15% below the measured edge of absorption, by our tests."], "caution": "Some of these results are doubtful; see the notes after them.", "values": {"conductivity_W_per_m_K": null}, "structure": {"cell": {"a": 9.717, "b": 5.668, "c": 10.034, "beta": 111.07}, "sites": [["Rb", "4a", 0, 0.2187, 0], ["Li", "4a", 0.1194, 0.2407, 0.3708], ["Mo", "4a", 0.2444, 0.2499, 0.7468], ["O", "4a", 0.1152, 0.0594, 0.7783], ["O", "4a", 0.2022, 0.4546, 0.2739], ["O", "4a", 0.236, 0.2118, 0.5693], ["O", "4a", 0.4243, 0.1851, 0.8661]], "relaxed_in": "r²SCAN", "starting_structure": "a calculated one from the Materials Project"}, "ground_state": {"method": "r²SCAN", "program": "dft", "energy_above_hull_meV_per_atom": 0, "magnetic_order": "none"}, "notes_on_the_results": {"notes": ["The conductivity isn't settled, since the calculation gives its phonons a mean width of 13.5% of their frequencies, which is too wide for the method, whose limit is 8%. That width may be the method's error, since the crystal has stiff bonds, with phonons up to 934 cm⁻¹, and where such bonds swing, as in a molecular ion, this method can overstate four-phonon scattering. Without four-phonon scattering, whose calculated rates are unsure once they are so high, the mean width would be 4.5%. The fitted force constants give no imaginary phonon.", "The solution itself came to 0.61 W/(m K), as a mean over directions. That and the figures below may be far off, and count as no values. In our tests, crystals that were too anharmonic mostly came out at 0.4 to 0.9 times their measured conductivities, but CuI at 4 times. The force constants were fitted to the forces in 142 randomly displaced supercells, with Born charges found by perturbation theory with r²SCAN.", "By direction, the solution came to 0.63 W/(m K) along a, 0.53 along b and 0.70 along c, and its principal values are 0.53, 0.58 and 0.72. The lowest lies along b.", "The heat capacity is 1.71 MJ/(m³ K). In displacements as large as classical thermal motion's, the cubic forces are 16% of the harmonic ones. The strongest bonds set that figure, which says little of a loosely held atom. Over all the modes, most of which carry little heat, the phonons' widths are on average 13.5% of their frequencies, and would be 4.5% without four-phonon scattering. Four-phonon collisions make 55% of the scattering of those that carry the heat.", "Half of the heat is carried by phonons below 44 cm⁻¹, and nine tenths below 315, in a spectrum that reaches 934 and whose widest gap runs from 507 to 834. Half is carried by free paths of over 1.2 nm, in modes that hold 2.0% of the heat capacity. Half is carried by phonons that are faster than 1.7 km/s, and half by those that live longer than 0.97 ps. These medians follow whichever modes still carry the heat, so more scattering can raise them.", "By frequency, in steps of 50 cm⁻¹ from zero, the shares of the heat are 53, 22, 7, 4, 0, 1 and 10%, with 3% above 350. By branch, counted from the lowest at each wavevector, the first 6 carry 16, 20, 18, 4, 5 and 2%, and the other 36 together 36%.", "These are the 8 modes with the largest shares of the heat on this mesh of 550 wavevectors, each with its number of equivalent wavevectors, its frequency, speed and lifetime, and their joint share: branch 3 at q = (1/5, 0, 0), ×2, 25 cm⁻¹, 3.6 km/s, 5.1 ps, 3.3%; branch 3 at q = (0, 0, 1/5), ×2, 26 cm⁻¹, 3.9 km/s, 4.1 ps, 3.0%; branch 3 at q = (1/5, 0, −1/5), ×2, 32 cm⁻¹, 3.8 km/s, 3.0 ps, 2.2%; branch 2 at q = (1/5, 0, −1/5), ×2, 20 cm⁻¹, 2.3 km/s, 6.8 ps, 1.9%; branch 1 at q = (0, 1/11, 1/5), ×4, 15 cm⁻¹, 2.0 km/s, 4.8 ps, 1.6%; branch 2 at q = (0, 1/11, 1/5), ×4, 18 cm⁻¹, 1.9 km/s, 5.4 ps, 1.5%; branch 3 at q = (0, 1/11, 1/5), ×4, 33 cm⁻¹, 3.5 km/s, 1.6 ps, 1.5%; branch 3 at q = (1/5, 1/11, 0), ×4, 30 cm⁻¹, 3.1 km/s, 1.9 ps, 1.5%. The modes nearest Γ also stand for the longer waves that the mesh misses, so their shares, and those of the lowest frequencies, depend on the mesh. The four-phonon rates are sampled at random, so the lifetime and share of a mode that is scattered mostly that way can be far off.", "It would be 57% higher without four-phonon scattering, the same with one isotope of each element, and the same by relaxation times. Tunnelling between modes gives 62% of it, or 0.38 W/(m K), which is left out of the shares of the heat above. Our own correction for the longest sound waves, which phono3py's mesh samples poorly, gives 5% of the conductivity. In grains of 100 nm, whose walls scatter every phonon, it is 0.60 W/(m K), or 98% as much. That includes 0.38 W/(m K) of tunnelling, which was calculated again with the walls' scattering added to the modes' widths. Of the heat in those grains, tunnelling aside, half is carried below 48 cm⁻¹ and nine tenths below 317, and the lowest three branches carry 52%. With tunnelling, the conductivity within such a grain is 0.62 W/(m K) along a, 0.52 along b and 0.69 along c. Tunnelling isn't calculated again for the mean values without four-phonon scattering and with one isotope of each element, but is held at 0.38 W/(m K).", "By the fitted force constants, the lowest optical mode at Γ is 48 cm⁻¹, with 46% of its kinetic energy on O (22% on O4 and 14% on O2), 33% on Mo and 18% on Rb; and the lowest mode of the waves that double the cell, at q = (1/2, 1/2, 1/2), is 30 cm⁻¹, with 43% of its kinetic energy on Rb, 34% on O (12% on O2) and 22% on Mo. Under 40 cm⁻¹ the fit can be off by tens of cm⁻¹, and can hide a weak instability. A mode can be low because its atoms are heavy, so these shares needn't show which atom is held most loosely.", "At 300 K its phonons are strongly damped. Heat then also shifts their frequencies, which is left out, and can change the value by a third or more. The widths and the four-phonon share may be too high, and the conductivity too low, since the crystal has stiff bonds, with phonons up to 934 cm⁻¹, and where such bonds swing, as in a molecular ion, this method can overstate four-phonon scattering.", "A separate calculation of its harmonic spectrum, by frozen waves, found no imaginary mode at its own wavevectors."]}, "run_times": {"this_property": ["Drawing of randomly displaced supercells: 2 s on 4 vCPUs (AMD EPYC).", "r²SCAN single point, 112 runs: from 7 s (70 atoms, 3 k-points) to 14 s (70 atoms, 6 k-points) on 16 vCPUs (AMD EPYC), summing to 19 min.", "r²SCAN single point, 34 runs (42 atoms): from 14 s (6 k-points) to 25 s (2×2×2 k-mesh) on 4 vCPUs (AMD EPYC), summing to 11 min.", "r²SCAN DFPT permittivity and Born charges with their ground state (14 atoms, 32 k-points, further k-points of its own for the field's response): 12 s on 16 vCPUs (AMD EPYC).", "phono3py and FourPhonon, phonon Boltzmann transport with three-phonon scattering and randomly sampled four-phonon processes, after a fit of force constants to given forces (14 atoms, 550 three-phonon q-points): 6.3 min on 16 vCPUs (AMD EPYC).", "Together these used 7.6 vCPU-hours."]}}